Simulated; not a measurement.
{"title": "Diffusion of Zr through HfC, by Hf vacancies", "series": ["Guests in HfC, on the Hf site", "Zr in conducting carbides, on a metal's site"], "method": "Plane-wave PAW DFT in our DFT code, in a neutral periodic cell of the ideal crystal, of fixed size, at 0 K, with no zero-point energy or spin–orbit coupling. The learned potentials PET-MAD-S 1.6 and PET-OMat-S 1.0 proposed starting structures, and give none of the values. r²SCAN relaxed them with quicker settings: a 2×2×2 k-mesh, a smearing of 0.2 eV, coarser grids, larger cores for a host's late metals, and plane waves that fade out around 390 eV. r²SCAN's energies are single points at those structures, on a 5×5×5 mesh (interpolated from a coarser one) with that cutoff at 390 eV and a search for lower electronic and magnetic states, and are extrapolated from a smearing of 0.1 eV to none. PBEsol, RPBE and optB86b-vdW gave single points on the coarse mesh, with spin only where r²SCAN has moments and with those structures stretched to each one's own lattice, and take r²SCAN's correction for the mesh.", "search": "As the barrier was high, each potential led a search of its own. In the one that is kept, the potential found 60 forms and tried 246 paths between them. Over both, r²SCAN made 86 relaxations, screened the saddles that could matter by single points, and made 56 climbing-image elastic bands, from bent starts. No saddle's vibrations were calculated. The search allows one vacancy, within 6.0 Å of the guest, and at most one host atom on a wrong site, so it leaves out clusters of vacancies. This is diffusion through the perfect lattice, while in a real film grain boundaries are often much faster.", "definitions": "The migration barrier is the highest saddle of the lowest path found on which the guest can travel without end, over the defect's lowest form. The pair has to travel as a whole, so the vacancy must also get round the guest, or leave it and come back. A binding energy is positive where the two attract. The activation energies are the highest saddle over the lone guest on its site, with and without the cost of making the vacancy, and hold at low temperature while few guests are paired. But where a vacancy costs less than the binding energy, most guests on these sites are paired in equilibrium, so the one with equilibrium vacancies counts from the pair, and equals the migration barrier. Clusters aren't allowed for. A guest that prefers another sort of site has to pay that difference too. A removed host atom goes to a reservoir at either of two limits. Each is where the host meets that pure element (hexagonal close-packed Hf; diamond) or, if that comes first, where the other element's vacancies cost nothing. Each method has its own limits, which are named as in r²SCAN. These are outer bounds, which ignore antisites, the host's other compounds and any that the guest would form. A relaxation volume is by how much the defect would swell a free crystal, and directions are on the conventional cell's three axes.", "known_errors": "Against measurements, the main method's activation energies with equilibrium vacancies, taken at a pure element's chemical potential or midway between the two and not at these records' narrower limits, were 51% off on average (2.25 eV, and at worst 101% too high, for Mo in MoSi₂) for 10 cases in TiC, ZrC, NbC, NiAl, MoSi₂, TiSi₂, CoSi₂ and TiN, and 9 were too high. That misses our mark for the values. The other functionals erred alike. The cell's size and the search's limits explain a part. The rest, which wasn't tested, is probably that real samples are off stoichiometry, and diffuse by clusters of defects or along boundaries. So diffusion in a real film may be many decades faster. The barrier wasn't checked apart from the other terms. In tests, a final mesh 1.6 times as dense moved 9 barriers by 0.01 eV on average (0.4% of their size, and 0.03 eV at most), and 21 vacancies' formation energies by 0.03 eV on average (1.4% of their size, and 0.13 eV at most). Cells of twice the size moved 14 barriers by 0.09 eV on average (3.0% of their size, and 0.39 eV at most), and 12 vacancies' formation energies by 0.07 eV on average (2.3% of their size, and 0.29 eV at most). VASP in our DFT code's place moved 7 barriers by 0.01 eV on average (0.3% of their size, and 0.02 eV at most), and 4 vacancies' formation energies by 0.01 eV on average (0.3% of their size, and 0.02 eV at most). The search can miss a lower path or form. Of 53 routes that a test searched again, twice as hard and with other potentials, 4 ended with a saddle or a resting form over 0.1 eV lower, and 2 with one that much higher, by up to 23% of the barrier. Binding energies are less sure in proportion. The denser mesh moved 7 of them by 0.03 eV on average (9% of their size, and 0.06 eV at most), and the larger cells moved 10 by 0.04 eV (10%, and 0.14 eV at most).", "host": {"name": "HfC", "structure": "rock salt", "space_group": "Fm-3m (225)", "r²SCAN lattice constants, Å": [4.641, 4.641, 4.641], "r²SCAN bulk modulus, GPa": 245, "supercell": "128 sites, at least 13.13 Å from their images", "formation energy, eV per atom": {"r²SCAN": -1.14, "PBEsol": -1.0, "RPBE": -0.97, "optB86b-vdW": -1.05}, "r²SCAN mean Bader charges, e": {"Hf": 2.07, "C": -2.07}, "r²SCAN chemical potentials, in eV from the pure elements'": {"Hf-rich (where C vacancies cost nothing)": {"Hf": -0.84, "C": -1.44}, "C-rich": {"Hf": -2.28, "C": 0.0}}}, "values": {"migration barrier, eV": {"r²SCAN": 4.98, "PBEsol": 4.89, "RPBE": 4.72, "optB86b-vdW": 4.81}, "vacancy's formation energy, eV": {"against pure Hf": {"r²SCAN": 9.13, "PBEsol": 9.01, "RPBE": 8.19, "optB86b-vdW": 9.04}, "Hf-rich (where C vacancies cost nothing)": {"r²SCAN": 8.29, "RPBE": 7.36, "optB86b-vdW": 8.36}, "C-rich": {"r²SCAN": 6.85, "RPBE": 6.24, "optB86b-vdW": 6.94}}, "activation energy with equilibrium vacancies, eV": {"Hf-rich (where C vacancies cost nothing)": {"r²SCAN": 13.21, "PBEsol": 13.04, "RPBE": 12.03, "optB86b-vdW": 13.12}, "C-rich": {"r²SCAN": 11.77, "PBEsol": 11.82, "RPBE": 10.91, "optB86b-vdW": 11.7}}, "the lone vacancy": "It rebuilds itself, which gains 0.72 eV in r²SCAN with the quicker settings. Empty or shared sites: Hf, C. An atom of C lies off the sites, 1.35 Å from an atom of C.", "binding energy of the lowest pair, eV": {"r²SCAN": 0.07, "PBEsol": 0.06, "RPBE": 0.05, "optB86b-vdW": 0.06}, "activation energy at a fixed concentration of vacancies, eV": {"r²SCAN": 4.92, "RPBE": 4.67, "optB86b-vdW": 4.76}, "the path's highest hop that moves the guest": {"in which": "the guest moves 2.56 Å", "its top over the lowest pair, eV": {"r²SCAN": 4.89, "PBEsol": 4.47, "RPBE": 4.42, "optB86b-vdW": 4.73}}, "directions": "That barrier is for travel in all three dimensions."}, "rates": {"about": "Each is log₁₀ of a rate in s⁻¹, as ν exp(−E/kT) with that functional's energy. ν is 3.5 THz, the frequency in a sine-shaped well of the limiting hop's r²SCAN height, length and mass. That leaves out the entropy and the number of equivalent hops, which can add two or more decades, and an error of 0.1 eV is 0.75 decades at 400 °C.", "one pair's passages over the highest saddle": {"100 °C": {"r²SCAN": -54.8, "PBEsol": -53.4, "RPBE": -51.3, "optB86b-vdW": -52.5}, "400 °C": {"r²SCAN": -24.8, "PBEsol": -24.0, "RPBE": -22.8, "optB86b-vdW": -23.5}, "800 °C": {"r²SCAN": -10.9, "PBEsol": -10.4, "RPBE": -9.6, "optB86b-vdW": -10.1}}}, "the lowest form, in r²SCAN": {"form": "The guest is on a site of Hf, 0.09 Å from its centre. Empty or shared sites: C (2.4 Å from the guest), Hf (3.4 Å from the guest). An atom of C (2.9 Å from the guest) lies off the sites, 1.35 Å from an atom of C.", "guest's nearest atoms' distances, Å": {"C": [2.2, 2.28, 2.32, 2.33, 2.38]}, "guest's Bader charge, e": 1.87, "guest's Bader volume, Å³": 12.9, "guest's moment, μB": 0.0, "relaxation volume, Å³": 3.0, "atoms around the guest (x y z from it, Å)": "C -0.02 -0.06 -2.20; C -0.02 2.27 0.09; C -2.32 -0.06 0.10; C 2.33 -0.03 0.06; C 0.10 -2.34 0.40; C 0.85 -2.30 1.52; Hf -0.02 2.30 -2.27; Hf 2.32 -0.03 -2.27; Hf 2.31 2.28 0.07; Hf -2.35 -0.06 -2.24; Hf -2.34 2.27 0.09; Hf -0.02 -2.38 -2.30; Hf -2.38 -2.36 0.15; Hf -0.02 2.36 2.40; Hf 2.39 0.01 2.38; Hf 2.46 -2.37 -0.08; Hf -2.45 -0.08 2.40"}, "the highest saddle, in r²SCAN": {"on a hop in which": "an atom of Hf moves 3.34 Å", "guest's nearest atoms' distances, Å": {"C": [2.29, 2.33, 2.33, 2.36, 2.38, 2.41]}, "guest's Bader charge, e": 2.02, "guest's Bader volume, Å³": 11.4, "guest's moment, μB": 0.0, "relaxation volume, Å³": 7.0, "atoms around the guest (x y z from it, Å)": "C 0.01 -0.14 2.28; C 2.33 -0.01 -0.04; C -2.33 -0.04 -0.06; C 0.01 -2.36 -0.05; C 0.01 -0.01 -2.38; C -0.04 2.41 -0.07; Hf 2.28 0.01 2.26; Hf -2.30 -0.06 2.26; Hf -2.35 2.22 -0.17; Hf 2.31 2.31 -0.01; Hf 0.00 -2.37 2.26; Hf 0.02 -2.32 -2.34; Hf -2.32 -2.35 -0.04; Hf 2.33 -2.35 -0.05; Hf 0.02 2.27 -2.40; Hf -2.32 -0.01 -2.37; Hf 2.34 -0.01 -2.36"}, "path": {"about": "Energies here are r²SCAN's with the quicker settings, over form A, which is the lowest with the final ones. These hops can be repeated without end, and each round advances the guest by 1.64 Å along [1 -1 0] on average.", "forms": {"A": {"energy, eV": 0.0, "form": "The guest is on a site of Hf, 0.09 Å from its centre. Empty or shared sites: C (2.4 Å from the guest), Hf (3.4 Å from the guest). An atom of C (2.9 Å from the guest) lies off the sites, 1.35 Å from an atom of C."}, "B": {"energy, eV": 0.01, "form": "The guest is on a site of Hf, 0.09 Å from its centre. Empty or shared sites: C (2.4 Å from the guest), Hf (3.3 Å from the guest). An atom of C (4.0 Å from the guest) lies off the sites, 1.35 Å from an atom of C."}, "C": {"energy, eV": 0.79, "form": "The guest is on a site of Hf, 0.05 Å from its centre. Empty site: Hf (3.2 Å from the guest)."}, "D": {"energy, eV": 3.23, "form": "The guest is on a site of Hf, 0.06 Å from its centre. Empty or shared sites: Hf (3.2 Å from the guest), C (5.1 Å from the guest). An atom of C (6.7 Å from the guest) lies off the sites, 1.55 Å from an atom of C."}, "E": {"energy, eV": 0.07, "form": "The guest is on a site of Hf, 0.02 Å from its centre. Empty or shared sites: C (5.2 Å from the guest), Hf (5.7 Å from the guest). An atom of C (6.8 Å from the guest) lies off the sites, 1.35 Å from an atom of C."}, "F": {"energy, eV": 0.18, "form": "The guest is on a site of Hf, 0.02 Å from its centre. Empty or shared sites: C (5.2 Å from the guest), Hf (5.7 Å from the guest). An atom of C (6.8 Å from the guest) lies off the sites, 1.35 Å from an atom of C."}, "G": {"energy, eV": 0.36, "form": "The guest is on a site of Hf, 0.02 Å from its centre. Empty or shared sites: C (5.2 Å from the guest), Hf (5.7 Å from the guest). An atom of C (6.3 Å from the guest) lies off the sites, 1.52 Å from an atom of C."}, "H": {"energy, eV": 0.04, "form": "The guest is on a site of Hf, 0.02 Å from its centre. Empty or shared sites: C (5.2 Å from the guest), Hf (5.7 Å from the guest). An atom of C (6.1 Å from the guest) lies off the sites, 1.35 Å from an atom of C."}, "I": {"energy, eV": 4.31, "form": "The guest lies off the sites, 0.78 Å from the nearest. Empty or shared sites: Hf (0.8 Å from the guest), C (1.7 Å from the guest), Hf (2.5 Å from the guest), C (3.0 Å from the guest). An atom of C (2.2 Å from the guest) lies off the sites, 1.52 Å from an atom of C. An atom of C (3.2 Å from the guest) lies off the sites, 1.35 Å from an atom of C."}, "J": {"energy, eV": 3.25, "form": "The guest is on a site of Hf, 0.41 Å from its centre. Empty or shared sites: C (2.6 Å from the guest), Hf (3.3 Å from the guest), C (5.1 Å from the guest). An atom of C (2.1 Å from the guest) lies off the sites, 1.54 Å from an atom of C. An atom of C (4.1 Å from the guest) lies off the sites, 1.35 Å from an atom of C."}, "K": {"energy, eV": 0.06, "form": "The guest is on a site of Hf, 0.05 Å from its centre. Empty or shared sites: Hf (3.2 Å from the guest), C (5.1 Å from the guest). An atom of C (4.0 Å from the guest) lies off the sites, 1.35 Å from an atom of C."}}, "hops": [{"from": "A", "to": "B", "in which": "an atom of C moves 1.74 Å", "top, eV": 1.58}, {"from": "B", "to": "C", "in which": "an atom of C moves 2.65 Å", "top, eV": 3.7}, {"from": "C", "to": "D", "in which": "an atom of C moves 2.06 Å", "top, eV": 3.99}, {"from": "D", "to": "E", "in which": "an atom of Hf moves 3.34 Å", "top, eV": 5.01}, {"from": "E", "to": "F", "in which": "an atom of C moves 1.27 Å", "top, eV": 0.58}, {"from": "F", "to": "G", "in which": "an atom of C moves 0.72 Å", "top, eV": 0.58}, {"from": "G", "to": "H", "in which": "an atom of C moves 0.75 Å", "top, eV": 0.6}, {"from": "H", "to": "H", "in which": "an atom of C moves 2.75 Å and an atom of C moves 1.14 Å", "top, eV": 1.28}, {"from": "H", "to": "G", "in which": "an atom of C moves 0.75 Å", "top, eV": 0.6}, {"from": "G", "to": "F", "in which": "an atom of C moves 0.72 Å", "top, eV": 0.58}, {"from": "F", "to": "E", "in which": "an atom of C moves 1.27 Å", "top, eV": 0.58}, {"from": "E", "to": "D", "in which": "an atom of Hf moves 3.34 Å", "top, eV": 5.01}, {"from": "D", "to": "C", "in which": "an atom of C moves 2.06 Å", "top, eV": 3.99}, {"from": "C", "to": "B", "in which": "an atom of C moves 2.65 Å", "top, eV": 3.7}, {"from": "B", "to": "I", "in which": "an atom of C moves 2.06 Å", "top, eV": 4.7}, {"from": "I", "to": "J", "in which": "the guest moves 2.56 Å"}, {"from": "J", "to": "K", "in which": "an atom of C moves 2.09 Å", "top, eV": 4.26}, {"from": "K", "to": "B", "in which": "an atom of C moves 3.11 Å and an atom of C moves 3.1 Å", "top, eV": 2.5}, {"from": "B", "to": "A", "in which": "an atom of C moves 1.74 Å", "top, eV": 1.58}]}, "run_times": ["r²SCAN relaxation of the perfect supercell, in our DFT code (128 atoms): 133 s on 16 vCPUs (AMD EPYC).", "r²SCAN single points at the full cutoff, on the fine mesh with a search for lower electronic states, and on the coarse mesh, in our DFT code, 2 runs (127 to 128 atoms): 669 to 695 s each on 32 vCPUs (AMD EPYC).", "single points in PBEsol, RPBE, optB86b-vdW, in our DFT code, 2 runs (127 to 128 atoms): 291 to 339 s each on 8 vCPUs (AMD EPYC, Intel Xeon).", "relaxations of a reference crystal or molecule in each functional, in our DFT code, 8 runs (2 to 8 atoms): 4 to 20 s each on 8 vCPUs (AMD EPYC).", "a search for forms and paths with the learned potential PET-OMat-S 1.0, which only proposes structures (127 atoms): 1,586 s on 8 vCPUs (Intel Xeon).", "a stretch of the search for the lowest path, which is many r²SCAN relaxations and elastic bands, in our DFT code, 2 runs (127 atoms): 509 to 1,466 s each on one H100.", "a search for forms and paths with the learned potential PET-MAD-S 1.6, which only proposes structures (127 atoms): 7,870 s on 8 vCPUs (AMD EPYC).", "r²SCAN single points at the full cutoff, on the fine mesh with a search for lower electronic states, and on the coarse mesh, in our DFT code, 5 runs (127 to 128 atoms): 38 to 48 s each on one H100.", "single points in PBEsol, RPBE, optB86b-vdW, in our DFT code, 2 runs (127 to 128 atoms): 11 to 27 s each on one H100.", "a search for single sites' forms with the learned potential PET-OMat-S 1.0, which only proposes structures, 2 runs (127 to 128 atoms): 40 to 692 s each on 4 vCPUs (AMD EPYC, Intel Xeon).", "r²SCAN relaxations of one site, in our DFT code, 2 runs (127 to 128 atoms): 198 to 1,408 s each on 8 vCPUs (AMD EPYC, AMD EPYC 9755)."]}